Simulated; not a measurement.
{"series": "Ions by the loss of Me from AlMeX, in the gas", "what_changes": "the ligand X", "about": "These values are gathered from the members' own records, and the series may have further members that aren't given here. A pair of members is compared in the methods that have both. The methods disagree on it if two put it in opposite orders, each by more than any stated margin, and it's otherwise too close to tell if one is within that margin. Signs are counted likewise. A percentage is null where the mean size is within the margin. Agreement between methods doesn't show that they're right.", "quantities": [{"quantity": "the threshold at 0 K of dissociative attachment, with the electron on what is lost, in eV", "methods_and_checks": ["A threshold is the least energy that an electron has to bring for the parts at rest, with no barrier or resonance calculated, and a negative one means that the step gives out energy. Single points in PySCF, in a triple-zeta basis with diffuse functions (quadruple zeta for CCSD(T)), on ωB97X-D3(BJ) structures, with a shared spin–orbit shift and, unless the value is vertical, zero-point energy. A member may never have been made. Each ion has the lowest form that any start reached. Other isomers weren't searched for, and may lie lower. Thresholds of attachment aren't checked against measurements."], "members": [{"member": "e⁻ + Al(MeCp)Me → Al(MeCp) + CH3⁻ (X = MeCp, methylcyclopentadienyl)", "ωB97M-V": 0.9, "PBE0-D3(BJ)": 1.21, "r²SCAN-D4": 1.28, "B2GP-PLYP-D3(BJ)": 1.05, "CCSD(T)": 0.95}, {"member": "e⁻ + Al(EtCp)Me → Al(EtCp) + CH3⁻ (X = EtCp, ethylcyclopentadienyl)", "ωB97M-V": 0.91, "PBE0-D3(BJ)": 1.21, "r²SCAN-D4": 1.28, "B2GP-PLYP-D3(BJ)": 1.06, "CCSD(T)": 0.96}, {"member": "e⁻ + Al(C5Me5)Me → Al(C5Me5) + CH3⁻ (X = C5Me5, pentamethylcyclopentadienyl)", "ωB97M-V": 0.96, "PBE0-D3(BJ)": 1.25, "r²SCAN-D4": 1.3, "B2GP-PLYP-D3(BJ)": 1.09}, {"member": "e⁻ + AlHMe → AlH + CH3⁻ (X = H)", "ωB97M-V": 1.79, "PBE0-D3(BJ)": 2.14, "r²SCAN-D4": 2.23, "B2GP-PLYP-D3(BJ)": 1.99, "CCSD(T)": 1.86}, {"member": "e⁻ + AlMe2 → AlMe + CH3⁻ (X = Me)", "ωB97M-V": 1.72, "PBE0-D3(BJ)": 2.05, "r²SCAN-D4": 2.13, "B2GP-PLYP-D3(BJ)": 1.9, "CCSD(T)": 1.76}, {"member": "e⁻ + AlMeEt → AlEt + CH3⁻ (X = Et)", "ωB97M-V": 1.76, "PBE0-D3(BJ)": 2.09, "r²SCAN-D4": 2.17, "B2GP-PLYP-D3(BJ)": 1.94, "CCSD(T)": 1.81}, {"member": "e⁻ + AlMe(nPr) → Al(nPr) + CH3⁻ (X = nPr, propyl)", "ωB97M-V": 1.76, "PBE0-D3(BJ)": 2.09, "r²SCAN-D4": 2.18, "B2GP-PLYP-D3(BJ)": 1.93, "CCSD(T)": 1.81}, {"member": "e⁻ + AlMe(iPr) → Al(iPr) + CH3⁻ (X = iPr, isopropyl)", "ωB97M-V": 1.75, "PBE0-D3(BJ)": 2.07, "r²SCAN-D4": 2.16, "B2GP-PLYP-D3(BJ)": 1.91, "CCSD(T)": 1.8}, {"member": "e⁻ + AlMe(nBu) → Al(nBu) + CH3⁻ (X = nBu, butyl)", "ωB97M-V": 1.78, "PBE0-D3(BJ)": 2.11, "r²SCAN-D4": 2.2, "B2GP-PLYP-D3(BJ)": 1.94, "CCSD(T)": 1.82}, {"member": "e⁻ + AlMe(iBu) → Al(iBu) + CH3⁻ (X = iBu, isobutyl)", "ωB97M-V": 1.79, "PBE0-D3(BJ)": 2.12, "r²SCAN-D4": 2.21, "B2GP-PLYP-D3(BJ)": 1.96, "CCSD(T)": 1.84}, {"member": "e⁻ + AlMe(tBu) → Al(tBu) + CH3⁻ (X = tBu, tert-butyl)", "ωB97M-V": 1.76, "PBE0-D3(BJ)": 2.06, "r²SCAN-D4": 2.16, "B2GP-PLYP-D3(BJ)": 1.91, "CCSD(T)": 1.81}, {"member": "e⁻ + AlMe(CF3) → Al(CF3) + CH3⁻ (X = CF3, trifluoromethyl)", "ωB97M-V": 1.66, "PBE0-D3(BJ)": 2.03, "r²SCAN-D4": 2.13, "B2GP-PLYP-D3(BJ)": 1.86, "CCSD(T)": 1.72}, {"member": "e⁻ + AlMe(vinyl) → Al(vinyl) + CH3⁻ (X = vinyl, vinyl)", "ωB97M-V": 1.69, "PBE0-D3(BJ)": 2.03, "r²SCAN-D4": 2.12, "B2GP-PLYP-D3(BJ)": 1.89, "CCSD(T)": 1.76}, {"member": "e⁻ + AlMePh → AlPh + CH3⁻ (X = Ph)", "ωB97M-V": 1.72, "PBE0-D3(BJ)": 2.05, "r²SCAN-D4": 2.15, "B2GP-PLYP-D3(BJ)": 1.89, "CCSD(T)": 1.79}, {"member": "e⁻ + AlMe(SiH3) → Al(SiH3) + CH3⁻ (X = SiH3, silyl)", "ωB97M-V": 1.92, "PBE0-D3(BJ)": 2.25, "r²SCAN-D4": 2.35, "B2GP-PLYP-D3(BJ)": 2.1, "CCSD(T)": 1.96}, {"member": "e⁻ + AlMe(SiMe3) → Al(SiMe3) + CH3⁻ (X = SiMe3, trimethylsilyl)", "ωB97M-V": 2.08, "PBE0-D3(BJ)": 2.39, "r²SCAN-D4": 2.49, "B2GP-PLYP-D3(BJ)": 2.23, "CCSD(T)": 2.1}, {"member": "e⁻ + AlMeCl → AlCl + CH3⁻ (X = Cl)", "ωB97M-V": 1.27, "PBE0-D3(BJ)": 1.64, "r²SCAN-D4": 1.73, "B2GP-PLYP-D3(BJ)": 1.48, "CCSD(T)": 1.36}, {"member": "e⁻ + AlMeBr → AlBr + CH3⁻ (X = Br)", "ωB97M-V": 1.29, "PBE0-D3(BJ)": 1.65, "r²SCAN-D4": 1.74, "B2GP-PLYP-D3(BJ)": 1.49, "CCSD(T)": 1.38}, {"member": "e⁻ + AlMeI → AlI + CH3⁻ (X = I)", "ωB97M-V": 1.35, "PBE0-D3(BJ)": 1.7, "r²SCAN-D4": 1.78, "B2GP-PLYP-D3(BJ)": 1.53, "CCSD(T)": 1.43}, {"member": "e⁻ + AlMe(NCO) → Al(NCO) + CH3⁻ (X = NCO, isocyanato)", "ωB97M-V": 1.34, "PBE0-D3(BJ)": 1.7, "r²SCAN-D4": 1.79, "B2GP-PLYP-D3(BJ)": 1.55, "CCSD(T)": 1.42}, {"member": "e⁻ + AlMe(NH2) → Al(NH2) + CH3⁻ (X = NH2, amido)", "ωB97M-V": 1.47, "PBE0-D3(BJ)": 1.83, "r²SCAN-D4": 1.91, "B2GP-PLYP-D3(BJ)": 1.69, "CCSD(T)": 1.56}, {"member": "e⁻ + AlMe(NHMe) → Al(NHMe) + CH3⁻ (X = NHMe, methylamido)", "ωB97M-V": 1.51, "PBE0-D3(BJ)": 1.86, "r²SCAN-D4": 1.93, "B2GP-PLYP-D3(BJ)": 1.72, "CCSD(T)": 1.6}, {"member": "e⁻ + AlMe(NHtBu) → Al(NHtBu) + CH3⁻ (X = NHtBu, tert-butylamido)", "ωB97M-V": 1.49, "PBE0-D3(BJ)": 1.84, "r²SCAN-D4": 1.92, "B2GP-PLYP-D3(BJ)": 1.7, "CCSD(T)": 1.59}, {"member": "e⁻ + AlMe(NMe2) → Al(NMe2) + CH3⁻ (X = NMe2, dimethylamido)", "ωB97M-V": 1.48, "PBE0-D3(BJ)": 1.82, "r²SCAN-D4": 1.9, "B2GP-PLYP-D3(BJ)": 1.67, "CCSD(T)": 1.58}, {"member": "e⁻ + AlMe(NEtMe) → Al(NEtMe) + CH3⁻ (X = NEtMe, ethylmethylamido)", "ωB97M-V": 1.48, "PBE0-D3(BJ)": 1.81, "r²SCAN-D4": 1.89, "B2GP-PLYP-D3(BJ)": 1.68, "CCSD(T)": 1.58}, {"member": "e⁻ + AlMe(NEt2) → Al(NEt2) + CH3⁻ (X = NEt2, diethylamido)", "ωB97M-V": 1.49, "PBE0-D3(BJ)": 1.81, "r²SCAN-D4": 1.89, "B2GP-PLYP-D3(BJ)": 1.7, "CCSD(T)": 1.61}, {"member": "e⁻ + AlMe(NiPr2) → Al(NiPr2) + CH3⁻ (X = NiPr2, diisopropylamido)", "ωB97M-V": 1.46, "PBE0-D3(BJ)": 1.77, "r²SCAN-D4": 1.87, "B2GP-PLYP-D3(BJ)": 1.65, "CCSD(T)": 1.56}, {"member": "e⁻ + AlMe(OH) → Al(OH) + CH3⁻ (X = OH, hydroxo)", "ωB97M-V": 1.21, "PBE0-D3(BJ)": 1.59, "r²SCAN-D4": 1.66, "B2GP-PLYP-D3(BJ)": 1.44, "CCSD(T)": 1.31}, {"member": "e⁻ + AlMe(OMe) → Al(OMe) + CH3⁻ (X = OMe, methoxo)", "ωB97M-V": 1.19, "PBE0-D3(BJ)": 1.54, "r²SCAN-D4": 1.61, "B2GP-PLYP-D3(BJ)": 1.4, "CCSD(T)": 1.28}, {"member": "e⁻ + AlMe(OEt) → Al(OEt) + CH3⁻ (X = OEt, ethoxo)", "ωB97M-V": 1.19, "PBE0-D3(BJ)": 1.54, "r²SCAN-D4": 1.61, "B2GP-PLYP-D3(BJ)": 1.39, "CCSD(T)": 1.28}, {"member": "e⁻ + AlMe(OiPr) → Al(OiPr) + CH3⁻ (X = OiPr, isopropoxo)", "ωB97M-V": 1.19, "PBE0-D3(BJ)": 1.54, "r²SCAN-D4": 1.61, "B2GP-PLYP-D3(BJ)": 1.39, "CCSD(T)": 1.28}, {"member": "e⁻ + AlMe(OtBu) → Al(OtBu) + CH3⁻ (X = OtBu, tert-butoxo)", "ωB97M-V": 1.18, "PBE0-D3(BJ)": 1.53, "r²SCAN-D4": 1.61, "B2GP-PLYP-D3(BJ)": 1.38, "CCSD(T)": 1.27}, {"member": "e⁻ + AlMe(OSiH3) → Al(OSiH3) + CH3⁻ (X = OSiH3, siloxo)", "ωB97M-V": 1.19, "PBE0-D3(BJ)": 1.55, "r²SCAN-D4": 1.64, "B2GP-PLYP-D3(BJ)": 1.4, "CCSD(T)": 1.28}, {"member": "e⁻ + AlMe(OSiMe3) → Al(OSiMe3) + CH3⁻ (X = OSiMe3, trimethylsiloxo)", "ωB97M-V": 1.19, "PBE0-D3(BJ)": 1.54, "r²SCAN-D4": 1.63, "B2GP-PLYP-D3(BJ)": 1.39, "CCSD(T)": 1.28}, {"member": "e⁻ + AlMe(SH) → Al(SH) + CH3⁻ (X = SH, sulfanyl)", "ωB97M-V": 1.53, "PBE0-D3(BJ)": 1.89, "r²SCAN-D4": 1.98, "B2GP-PLYP-D3(BJ)": 1.73, "CCSD(T)": 1.61}, {"member": "e⁻ + AlMe(SMe) → Al(SMe) + CH3⁻ (X = SMe, methanethiolato)", "ωB97M-V": 1.55, "PBE0-D3(BJ)": 1.9, "r²SCAN-D4": 1.98, "B2GP-PLYP-D3(BJ)": 1.75, "CCSD(T)": 1.64}, {"member": "e⁻ + AlMe(O2CH) → Al(O2CH) + CH3⁻ (X = O2CH, formato)", "ωB97M-V": 1.64, "PBE0-D3(BJ)": 2.03, "r²SCAN-D4": 2.14, "B2GP-PLYP-D3(BJ)": 1.88, "CCSD(T)": 1.77}, {"member": "e⁻ + AlMe(OAc) → Al(OAc) + CH3⁻ (X = OAc, acetato)", "ωB97M-V": 1.66, "PBE0-D3(BJ)": 2.04, "r²SCAN-D4": 2.15, "B2GP-PLYP-D3(BJ)": 1.9, "CCSD(T)": 1.78}, {"member": "e⁻ + AlMe(acac) → Al(acac) + CH3⁻ (X = acac, acetylacetonato)", "ωB97M-V": 1.71, "PBE0-D3(BJ)": 2.07, "r²SCAN-D4": 2.17, "B2GP-PLYP-D3(BJ)": 1.94, "CCSD(T)": 1.84}, {"member": "e⁻ + AlMe(hfac) → Al(hfac) + CH3⁻ (X = hfac, hexafluoroacetylacetonato)", "ωB97M-V": 2.94, "PBE0-D3(BJ)": 3.14, "r²SCAN-D4": 3.24, "B2GP-PLYP-D3(BJ)": 3.0}, {"member": "e⁻ + AlMe(Me-amd) → Al(Me-amd) + CH3⁻ (X = Me-amd, N,N'-dimethylacetamidinato)", "ωB97M-V": 1.85, "PBE0-D3(BJ)": 2.21, "r²SCAN-D4": 2.29, "B2GP-PLYP-D3(BJ)": 2.07, "CCSD(T)": 1.95}, {"member": "e⁻ + AlMe(dmae) → Al(dmae) + CH3⁻ (X = dmae, 2-dimethylaminoethoxo)", "ωB97M-V": 1.62, "PBE0-D3(BJ)": 1.96, "r²SCAN-D4": 2.04, "B2GP-PLYP-D3(BJ)": 1.83, "CCSD(T)": 1.76}], "agreement": {"margin": 0.05, "all methods": {"on_each_member's_sign": {"agree": 42, "disagree": 0}, "on_each_pair's_order": {"agree": 708, "disagree": 0, "too_close_to_tell": 153}}, "PBE0-D3(BJ) against ωB97M-V": {"on_each_member's_sign": {"agree": 42, "disagree": 0}, "on_each_pair's_order": {"agree": 734, "disagree": 0, "too_close_to_tell": 127}, "mean_difference": 0.339, "mean_absolute_difference_as_percent_of_the_mean_size": 22.1, "mean_absolute_difference_in_changes_between_members_as_percent_of_their_mean_size": 8.3}, "r²SCAN-D4 against ωB97M-V": {"on_each_member's_sign": {"agree": 42, "disagree": 0}, "on_each_pair's_order": {"agree": 728, "disagree": 0, "too_close_to_tell": 133}, "mean_difference": 0.425, "mean_absolute_difference_as_percent_of_the_mean_size": 27.7, "mean_absolute_difference_in_changes_between_members_as_percent_of_their_mean_size": 9.4}, "B2GP-PLYP-D3(BJ) against ωB97M-V": {"on_each_member's_sign": {"agree": 42, "disagree": 0}, "on_each_pair's_order": {"agree": 722, "disagree": 0, "too_close_to_tell": 139}, "mean_difference": 0.19, "mean_absolute_difference_as_percent_of_the_mean_size": 12.4, "mean_absolute_difference_in_changes_between_members_as_percent_of_their_mean_size": 9.1}, "CCSD(T) against ωB97M-V": {"on_each_member's_sign": {"agree": 40, "disagree": 0}, "on_each_pair's_order": {"agree": 639, "disagree": 0, "too_close_to_tell": 141}, "mean_difference": 0.0808, "mean_absolute_difference_as_percent_of_the_mean_size": 5.3, "mean_absolute_difference_in_changes_between_members_as_percent_of_their_mean_size": 10.1}}}, {"quantity": "the threshold at 0 K of dissociative ionisation, in eV", "methods_and_checks": ["A threshold is the least energy that an electron has to bring for the parts at rest, with no barrier or resonance calculated, and a negative one means that the step gives out energy. Single points in PySCF, in a triple-zeta basis with diffuse functions (quadruple zeta for CCSD(T)), on ωB97X-D3(BJ) structures, with a shared spin–orbit shift and, unless the value is vertical, zero-point energy. A member may never have been made. Each ion has the lowest form that any start reached. Other isomers weren't searched for, and may lie lower. The check that follows covers only the members that are marked as within it. On 16 measured thresholds of dissociative ionisation (of halomethanes, three hydrides and three carbonyls), ωB97M-V is off by a mean of 0.25 eV (2.1%), which passes the limit of 3% that was set beforehand, as do its trends."], "members": [{"member": "e⁻ + Al(MeCp)Me → Al(MeCp)⁺ + CH3 + 2 e⁻ (X = MeCp, methylcyclopentadienyl)", "ωB97M-V": 8.51, "PBE0-D3(BJ)": 8.46, "r²SCAN-D4": 8.35, "B2GP-PLYP-D3(BJ)": 8.43, "CCSD(T)": 8.52}, {"member": "e⁻ + Al(EtCp)Me → Al(EtCp)⁺ + CH3 + 2 e⁻ (X = EtCp, ethylcyclopentadienyl)", "ωB97M-V": 8.46, "PBE0-D3(BJ)": 8.41, "r²SCAN-D4": 8.3, "B2GP-PLYP-D3(BJ)": 8.38, "CCSD(T)": 8.47}, {"member": "e⁻ + Al(C5Me5)Me → Al(C5Me5)⁺ + CH3 + 2 e⁻ (X = C5Me5, pentamethylcyclopentadienyl)", "ωB97M-V": 8.14, "PBE0-D3(BJ)": 8.06, "r²SCAN-D4": 7.95, "B2GP-PLYP-D3(BJ)": 8.04}, {"member": "e⁻ + AlHMe → AlH⁺ + CH3 + 2 e⁻ (X = H)", "ωB97M-V": 10.04, "PBE0-D3(BJ)": 10.19, "r²SCAN-D4": 10.11, "B2GP-PLYP-D3(BJ)": 10.05, "CCSD(T)": 10.2}, {"member": "e⁻ + AlMe2 → AlMe⁺ + CH3 + 2 e⁻ (X = Me)", "ωB97M-V": 9.5, "PBE0-D3(BJ)": 9.62, "r²SCAN-D4": 9.56, "B2GP-PLYP-D3(BJ)": 9.53, "CCSD(T)": 9.66}, {"member": "e⁻ + AlMeEt → AlEt⁺ + CH3 + 2 e⁻ (X = Et)", "ωB97M-V": 9.24, "PBE0-D3(BJ)": 9.35, "r²SCAN-D4": 9.3, "B2GP-PLYP-D3(BJ)": 9.28, "CCSD(T)": 9.43}, {"member": "e⁻ + AlMe(nPr) → Al(nPr)⁺ + CH3 + 2 e⁻ (X = nPr, propyl)", "ωB97M-V": 9.1, "PBE0-D3(BJ)": 9.18, "r²SCAN-D4": 9.14, "B2GP-PLYP-D3(BJ)": 9.14, "CCSD(T)": 9.31}, {"member": "e⁻ + AlMe(iPr) → Al(iPr)⁺ + CH3 + 2 e⁻ (X = iPr, isopropyl)", "ωB97M-V": 8.94, "PBE0-D3(BJ)": 9.05, "r²SCAN-D4": 9.02, "B2GP-PLYP-D3(BJ)": 8.99, "CCSD(T)": 9.17}, {"member": "e⁻ + AlMe(nBu) → Al(nBu)⁺ + CH3 + 2 e⁻ (X = nBu, butyl)", "ωB97M-V": 8.99, "PBE0-D3(BJ)": 9.03, "r²SCAN-D4": 8.98, "B2GP-PLYP-D3(BJ)": 9.01, "CCSD(T)": 9.17}, {"member": "e⁻ + AlMe(iBu) → Al(iBu)⁺ + CH3 + 2 e⁻ (X = iBu, isobutyl)", "ωB97M-V": 8.99, "PBE0-D3(BJ)": 9.07, "r²SCAN-D4": 9.03, "B2GP-PLYP-D3(BJ)": 9.04, "CCSD(T)": 9.2}, {"member": "e⁻ + AlMe(tBu) → Al(tBu)⁺ + CH3 + 2 e⁻ (X = tBu, tert-butyl)", "ωB97M-V": 8.72, "PBE0-D3(BJ)": 8.82, "r²SCAN-D4": 8.81, "B2GP-PLYP-D3(BJ)": 8.79, "CCSD(T)": 8.97}, {"member": "e⁻ + AlMe(CF3) → Al(CF3)⁺ + CH3 + 2 e⁻ (X = CF3, trifluoromethyl)", "ωB97M-V": 10.33, "PBE0-D3(BJ)": 10.43, "r²SCAN-D4": 10.4, "B2GP-PLYP-D3(BJ)": 10.44, "CCSD(T)": 10.58}, {"member": "e⁻ + AlMe(vinyl) → Al(vinyl)⁺ + CH3 + 2 e⁻ (X = vinyl, vinyl)", "ωB97M-V": 9.55, "PBE0-D3(BJ)": 9.65, "r²SCAN-D4": 9.58, "B2GP-PLYP-D3(BJ)": 9.57, "CCSD(T)": 9.73}, {"member": "e⁻ + AlMePh → AlPh⁺ + CH3 + 2 e⁻ (X = Ph)", "ωB97M-V": 9.34, "PBE0-D3(BJ)": 9.4, "r²SCAN-D4": 9.33, "B2GP-PLYP-D3(BJ)": 9.34, "CCSD(T)": 9.53}, {"member": "e⁻ + AlMe(SiH3) → Al(SiH3)⁺ + CH3 + 2 e⁻ (X = SiH3, silyl)", "ωB97M-V": 9.31, "PBE0-D3(BJ)": 9.48, "r²SCAN-D4": 9.45, "B2GP-PLYP-D3(BJ)": 9.32, "CCSD(T)": 9.47}, {"member": "e⁻ + AlMe(SiMe3) → Al(SiMe3)⁺ + CH3 + 2 e⁻ (X = SiMe3, trimethylsilyl)", "ωB97M-V": 8.61, "PBE0-D3(BJ)": 8.71, "r²SCAN-D4": 8.69, "B2GP-PLYP-D3(BJ)": 8.61, "CCSD(T)": 8.8}, {"member": "e⁻ + AlMeCl → AlCl⁺ + CH3 + 2 e⁻ (X = Cl)", "ωB97M-V": 10.61, "PBE0-D3(BJ)": 10.7, "r²SCAN-D4": 10.57, "B2GP-PLYP-D3(BJ)": 10.57, "CCSD(T)": 10.66}, {"member": "e⁻ + AlMeBr → AlBr⁺ + CH3 + 2 e⁻ (X = Br)", "ωB97M-V": 10.44, "PBE0-D3(BJ)": 10.52, "r²SCAN-D4": 10.41, "B2GP-PLYP-D3(BJ)": 10.39, "CCSD(T)": 10.5}, {"member": "e⁻ + AlMeI → AlI⁺ + CH3 + 2 e⁻ (X = I)", "ωB97M-V": 10.17, "PBE0-D3(BJ)": 10.25, "r²SCAN-D4": 10.15, "B2GP-PLYP-D3(BJ)": 10.11, "CCSD(T)": 10.21}, {"member": "e⁻ + AlMe(NCO) → Al(NCO)⁺ + CH3 + 2 e⁻ (X = NCO, isocyanato)", "ωB97M-V": 10.58, "PBE0-D3(BJ)": 10.65, "r²SCAN-D4": 10.5, "B2GP-PLYP-D3(BJ)": 10.51, "CCSD(T)": 10.61}, {"member": "e⁻ + AlMe(NH2) → Al(NH2)⁺ + CH3 + 2 e⁻ (X = NH2, amido)", "ωB97M-V": 10.01, "PBE0-D3(BJ)": 10.1, "r²SCAN-D4": 9.98, "B2GP-PLYP-D3(BJ)": 9.98, "CCSD(T)": 10.1}, {"member": "e⁻ + AlMe(NHtBu) → Al(NHtBu)⁺ + CH3 + 2 e⁻ (X = NHtBu, tert-butylamido)", "ωB97M-V": 9.41, "PBE0-D3(BJ)": 9.41, "r²SCAN-D4": 9.31, "B2GP-PLYP-D3(BJ)": 9.4, "CCSD(T)": 9.53}, {"member": "e⁻ + AlMe(NMe2) → Al(NMe2)⁺ + CH3 + 2 e⁻ (X = NMe2, dimethylamido)", "ωB97M-V": 9.24, "PBE0-D3(BJ)": 9.45, "r²SCAN-D4": 9.47, "B2GP-PLYP-D3(BJ)": 9.42, "CCSD(T)": 9.54}, {"member": "e⁻ + AlMe(NEtMe) → Al(NEtMe)⁺ + CH3 + 2 e⁻ (X = NEtMe, ethylmethylamido)", "ωB97M-V": 9.15, "PBE0-D3(BJ)": 9.33, "r²SCAN-D4": 9.37, "B2GP-PLYP-D3(BJ)": 9.34, "CCSD(T)": 9.46}, {"member": "e⁻ + AlMe(NEt2) → Al(NEt2)⁺ + CH3 + 2 e⁻ (X = NEt2, diethylamido)", "ωB97M-V": 9.21, "PBE0-D3(BJ)": 9.21, "r²SCAN-D4": 9.11, "B2GP-PLYP-D3(BJ)": 9.21, "CCSD(T)": 9.35}, {"member": "e⁻ + AlMe(NiPr2) → Al(NiPr2)⁺ + CH3 + 2 e⁻ (X = NiPr2, diisopropylamido)", "ωB97M-V": 8.99, "PBE0-D3(BJ)": 8.96, "r²SCAN-D4": 8.87, "B2GP-PLYP-D3(BJ)": 8.97, "CCSD(T)": 9.12}, {"member": "e⁻ + AlMe(OH) → Al(OH)⁺ + CH3 + 2 e⁻ (X = OH, hydroxo)", "ωB97M-V": 10.33, "PBE0-D3(BJ)": 10.4, "r²SCAN-D4": 10.25, "B2GP-PLYP-D3(BJ)": 10.25, "CCSD(T)": 10.33}, {"member": "e⁻ + AlMe(OMe) → Al(OMe)⁺ + CH3 + 2 e⁻ (X = OMe, methoxo)", "ωB97M-V": 10.08, "PBE0-D3(BJ)": 10.14, "r²SCAN-D4": 9.98, "B2GP-PLYP-D3(BJ)": 9.97, "CCSD(T)": 10.07}, {"member": "e⁻ + AlMe(OEt) → Al(OEt)⁺ + CH3 + 2 e⁻ (X = OEt, ethoxo)", "ωB97M-V": 9.98, "PBE0-D3(BJ)": 10.03, "r²SCAN-D4": 9.88, "B2GP-PLYP-D3(BJ)": 9.87, "CCSD(T)": 9.99}, {"member": "e⁻ + AlMe(OiPr) → Al(OiPr)⁺ + CH3 + 2 e⁻ (X = OiPr, isopropoxo)", "ωB97M-V": 9.91, "PBE0-D3(BJ)": 9.94, "r²SCAN-D4": 9.79, "B2GP-PLYP-D3(BJ)": 9.79, "CCSD(T)": 9.92}, {"member": "e⁻ + AlMe(OtBu) → Al(OtBu)⁺ + CH3 + 2 e⁻ (X = OtBu, tert-butoxo)", "ωB97M-V": 9.84, "PBE0-D3(BJ)": 9.87, "r²SCAN-D4": 9.72, "B2GP-PLYP-D3(BJ)": 9.72, "CCSD(T)": 9.85}, {"member": "e⁻ + AlMe(OSiH3) → Al(OSiH3)⁺ + CH3 + 2 e⁻ (X = OSiH3, siloxo)", "ωB97M-V": 10.24, "PBE0-D3(BJ)": 10.3, "r²SCAN-D4": 10.18, "B2GP-PLYP-D3(BJ)": 10.14, "CCSD(T)": 10.25}, {"member": "e⁻ + AlMe(OSiMe3) → Al(OSiMe3)⁺ + CH3 + 2 e⁻ (X = OSiMe3, trimethylsiloxo)", "ωB97M-V": 9.89, "PBE0-D3(BJ)": 9.91, "r²SCAN-D4": 9.79, "B2GP-PLYP-D3(BJ)": 9.79, "CCSD(T)": 9.93}, {"member": "e⁻ + AlMe(SH) → Al(SH)⁺ + CH3 + 2 e⁻ (X = SH, sulfanyl)", "ωB97M-V": 10.15, "PBE0-D3(BJ)": 10.26, "r²SCAN-D4": 10.17, "B2GP-PLYP-D3(BJ)": 10.14, "CCSD(T)": 10.26}, {"member": "e⁻ + AlMe(SMe) → Al(SMe)⁺ + CH3 + 2 e⁻ (X = SMe, methanethiolato)", "ωB97M-V": 9.84, "PBE0-D3(BJ)": 9.94, "r²SCAN-D4": 9.86, "B2GP-PLYP-D3(BJ)": 9.84, "CCSD(T)": 9.98}, {"member": "e⁻ + AlMe(O2CH) → Al(O2CH)⁺ + CH3 + 2 e⁻ (X = O2CH, formato)", "ωB97M-V": 10.05, "PBE0-D3(BJ)": 10.14, "r²SCAN-D4": 10.04, "B2GP-PLYP-D3(BJ)": 10.03, "CCSD(T)": 10.13}, {"member": "e⁻ + AlMe(OAc) → Al(OAc)⁺ + CH3 + 2 e⁻ (X = OAc, acetato)", "ωB97M-V": 9.69, "PBE0-D3(BJ)": 9.75, "r²SCAN-D4": 9.64, "B2GP-PLYP-D3(BJ)": 9.67, "CCSD(T)": 9.79}, {"member": "e⁻ + AlMe(acac) → Al(acac)⁺ + CH3 + 2 e⁻ (X = acac, acetylacetonato)", "ωB97M-V": 8.66, "PBE0-D3(BJ)": 8.66, "r²SCAN-D4": 8.55, "B2GP-PLYP-D3(BJ)": 8.57, "CCSD(T)": 8.71}, {"member": "e⁻ + AlMe(hfac) → Al(hfac)⁺ + CH3 + 2 e⁻ (X = hfac, hexafluoroacetylacetonato)", "ωB97M-V": 10.91, "PBE0-D3(BJ)": 10.75, "r²SCAN-D4": 10.62, "B2GP-PLYP-D3(BJ)": 10.66}, {"member": "e⁻ + AlMe(Me-amd) → Al(Me-amd)⁺ + CH3 + 2 e⁻ (X = Me-amd, N,N'-dimethylacetamidinato)", "ωB97M-V": 8.53, "PBE0-D3(BJ)": 8.58, "r²SCAN-D4": 8.49, "B2GP-PLYP-D3(BJ)": 8.49, "CCSD(T)": 8.63}, {"member": "e⁻ + AlMe(dmae) → Al(dmae)⁺ + CH3 + 2 e⁻ (X = dmae, 2-dimethylaminoethoxo)", "ωB97M-V": 8.55, "PBE0-D3(BJ)": 8.56, "r²SCAN-D4": 8.45, "B2GP-PLYP-D3(BJ)": 8.46, "CCSD(T)": 8.61}], "agreement": {"margin": 0.05, "all methods": {"on_each_member's_sign": {"agree": 41, "disagree": 0}, "on_each_pair's_order": {"agree": 765, "disagree": 10, "too_close_to_tell": 45}}, "PBE0-D3(BJ) against ωB97M-V": {"on_each_member's_sign": {"agree": 41, "disagree": 0}, "on_each_pair's_order": {"agree": 776, "disagree": 2, "too_close_to_tell": 42}, "mean_difference": 0.0607, "mean_absolute_difference_as_percent_of_the_mean_size": 0.8, "mean_absolute_difference_in_changes_between_members_as_percent_of_their_mean_size": 9.4}, "r²SCAN-D4 against ωB97M-V": {"on_each_member's_sign": {"agree": 41, "disagree": 0}, "on_each_pair's_order": {"agree": 770, "disagree": 7, "too_close_to_tell": 43}, "mean_difference": -0.0263, "mean_absolute_difference_as_percent_of_the_mean_size": 0.9, "mean_absolute_difference_in_changes_between_members_as_percent_of_their_mean_size": 14.6}, "B2GP-PLYP-D3(BJ) against ωB97M-V": {"on_each_member's_sign": {"agree": 41, "disagree": 0}, "on_each_pair's_order": {"agree": 775, "disagree": 4, "too_close_to_tell": 41}, "mean_difference": -0.0239, "mean_absolute_difference_as_percent_of_the_mean_size": 0.7, "mean_absolute_difference_in_changes_between_members_as_percent_of_their_mean_size": 11.1}, "CCSD(T) against ωB97M-V": {"on_each_member's_sign": {"agree": 39, "disagree": 0}, "on_each_pair's_order": {"agree": 693, "disagree": 4, "too_close_to_tell": 44}, "mean_difference": 0.117, "mean_absolute_difference_as_percent_of_the_mean_size": 1.2, "mean_absolute_difference_in_changes_between_members_as_percent_of_their_mean_size": 13.7}}}, {"quantity": "the threshold at 0 K of dissociative attachment, with the electron on what remains, in eV", "methods_and_checks": ["A threshold is the least energy that an electron has to bring for the parts at rest, with no barrier or resonance calculated, and a negative one means that the step gives out energy. Single points in PySCF, in a triple-zeta basis with diffuse functions (quadruple zeta for CCSD(T)), on ωB97X-D3(BJ) structures, with a shared spin–orbit shift and, unless the value is vertical, zero-point energy. A member may never have been made. Each ion has the lowest form that any start reached. Other isomers weren't searched for, and may lie lower. Thresholds of attachment aren't checked against measurements."], "members": [{"member": "e⁻ + AlHMe → AlH⁻ + CH3 (X = H)", "ωB97M-V": 1.79, "PBE0-D3(BJ)": 1.74, "r²SCAN-D4": 1.68, "B2GP-PLYP-D3(BJ)": 1.83, "CCSD(T)": 1.7}, {"member": "e⁻ + AlMe(CF3) → Al(CF3)⁻ + CH3 (X = CF3, trifluoromethyl)", "ωB97M-V": 1.2, "PBE0-D3(BJ)": 1.18, "r²SCAN-D4": 1.12, "B2GP-PLYP-D3(BJ)": 1.2, "CCSD(T)": 1.1}, {"member": "e⁻ + AlMe(vinyl) → Al(vinyl)⁻ + CH3 (X = vinyl, vinyl)", "ωB97M-V": 1.76, "PBE0-D3(BJ)": 1.68, "r²SCAN-D4": 1.58, "B2GP-PLYP-D3(BJ)": 1.77, "CCSD(T)": 1.67}, {"member": "e⁻ + AlMePh → AlPh⁻ + CH3 (X = Ph)", "ωB97M-V": 1.63, "PBE0-D3(BJ)": 1.56, "r²SCAN-D4": 1.46, "B2GP-PLYP-D3(BJ)": 1.64, "CCSD(T)": 1.56}, {"member": "e⁻ + AlMe(SiH3) → Al(SiH3)⁻ + CH3 (X = SiH3, silyl)", "ωB97M-V": 1.4, "PBE0-D3(BJ)": 1.35, "r²SCAN-D4": 1.28, "B2GP-PLYP-D3(BJ)": 1.43, "CCSD(T)": 1.31}, {"member": "e⁻ + AlMe(SiMe3) → Al(SiMe3)⁻ + CH3 (X = SiMe3, trimethylsilyl)", "ωB97M-V": 1.67, "PBE0-D3(BJ)": 1.63, "r²SCAN-D4": 1.54, "B2GP-PLYP-D3(BJ)": 1.65, "CCSD(T)": 1.52}, {"member": "e⁻ + AlMeCl → AlCl⁻ + CH3 (X = Cl)", "ωB97M-V": 1.32, "PBE0-D3(BJ)": 1.29, "r²SCAN-D4": 1.28, "B2GP-PLYP-D3(BJ)": 1.34, "CCSD(T)": 1.27}, {"member": "e⁻ + AlMeBr → AlBr⁻ + CH3 (X = Br)", "ωB97M-V": 1.21, "PBE0-D3(BJ)": 1.18, "r²SCAN-D4": 1.16, "B2GP-PLYP-D3(BJ)": 1.22, "CCSD(T)": 1.15}, {"member": "e⁻ + AlMeI → AlI⁻ + CH3 (X = I)", "ωB97M-V": 1.05, "PBE0-D3(BJ)": 1.03, "r²SCAN-D4": 1.01, "B2GP-PLYP-D3(BJ)": 1.07, "CCSD(T)": 0.99}, {"member": "e⁻ + AlMe(NCO) → Al(NCO)⁻ + CH3 (X = NCO, isocyanato)", "ωB97M-V": 1.29, "PBE0-D3(BJ)": 1.27, "r²SCAN-D4": 1.25, "B2GP-PLYP-D3(BJ)": 1.31, "CCSD(T)": 1.21}, {"member": "e⁻ + AlMe(SH) → Al(SH)⁻ + CH3 (X = SH, sulfanyl)", "ωB97M-V": 1.42, "PBE0-D3(BJ)": 1.38, "r²SCAN-D4": 1.34, "B2GP-PLYP-D3(BJ)": 1.43, "CCSD(T)": 1.35}, {"member": "e⁻ + AlMe(SMe) → Al(SMe)⁻ + CH3 (X = SMe, methanethiolato)", "ωB97M-V": 1.39, "PBE0-D3(BJ)": 1.35, "r²SCAN-D4": 1.3, "B2GP-PLYP-D3(BJ)": 1.39, "CCSD(T)": 1.31}, {"member": "e⁻ + AlMe(O2CH) → Al(O2CH)⁻ (rearranged) + CH3 (X = O2CH, formato)", "note": "Al(O2CH)⁻ has 1 stretched or broken Al–O bond (3.99 Å). So this value isn't comparable with an intact ion's.", "ωB97M-V": 1.73, "PBE0-D3(BJ)": 1.7, "r²SCAN-D4": 1.72, "B2GP-PLYP-D3(BJ)": 1.72, "CCSD(T)": 1.71}, {"member": "e⁻ + AlMe(acac) → Al(acac)⁻ + CH3 (X = acac, acetylacetonato)", "ωB97M-V": 1.17, "PBE0-D3(BJ)": 1.26, "r²SCAN-D4": 1.21, "B2GP-PLYP-D3(BJ)": 1.31, "CCSD(T)": 1.16}, {"member": "e⁻ + AlMe(hfac) → Al(hfac)⁻ + CH3 (X = hfac, hexafluoroacetylacetonato)", "ωB97M-V": 0.78, "PBE0-D3(BJ)": 0.73, "r²SCAN-D4": 0.69, "B2GP-PLYP-D3(BJ)": 0.76}, {"member": "e⁻ + AlMe(Me-amd) → Al(Me-amd)⁻ + CH3 (X = Me-amd, N,N'-dimethylacetamidinato)", "ωB97M-V": 2.36, "PBE0-D3(BJ)": 2.36, "r²SCAN-D4": 2.23, "B2GP-PLYP-D3(BJ)": 2.41, "CCSD(T)": 2.31}], "agreement": {"margin": 0.05, "all methods": {"on_each_member's_sign": {"agree": 16, "disagree": 0}, "on_each_pair's_order": {"agree": 102, "disagree": 0, "too_close_to_tell": 18}}, "PBE0-D3(BJ) against ωB97M-V": {"on_each_member's_sign": {"agree": 16, "disagree": 0}, "on_each_pair's_order": {"agree": 106, "disagree": 0, "too_close_to_tell": 14}, "mean_difference": -0.03, "mean_absolute_difference_as_percent_of_the_mean_size": 2.8, "mean_absolute_difference_in_changes_between_members_as_percent_of_their_mean_size": 8.8}, "r²SCAN-D4 against ωB97M-V": {"on_each_member's_sign": {"agree": 16, "disagree": 0}, "on_each_pair's_order": {"agree": 103, "disagree": 0, "too_close_to_tell": 17}, "mean_difference": -0.0825, "mean_absolute_difference_as_percent_of_the_mean_size": 6.0, "mean_absolute_difference_in_changes_between_members_as_percent_of_their_mean_size": 16.2}, "B2GP-PLYP-D3(BJ) against ωB97M-V": {"on_each_member's_sign": {"agree": 16, "disagree": 0}, "on_each_pair's_order": {"agree": 107, "disagree": 0, "too_close_to_tell": 13}, "mean_difference": 0.0194, "mean_absolute_difference_as_percent_of_the_mean_size": 1.8, "mean_absolute_difference_in_changes_between_members_as_percent_of_their_mean_size": 8.7}, "CCSD(T) against ωB97M-V": {"on_each_member's_sign": {"agree": 15, "disagree": 0}, "on_each_pair's_order": {"agree": 91, "disagree": 0, "too_close_to_tell": 14}, "mean_difference": -0.0713, "mean_absolute_difference_as_percent_of_the_mean_size": 4.8, "mean_absolute_difference_in_changes_between_members_as_percent_of_their_mean_size": 10.0}}}]}